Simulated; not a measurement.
{"formula": "C16H20FeLiN", "space_group": "P-1", "property": "relaxed structure and formation energy", "method": {"name": "r²SCAN+rVV10", "program": "dft", "known_error": "On molecular and organic crystals with hydrogen in our tests, none with a Hubbard U, it put 14 formation energies 0.1 eV per atom below their measured enthalpies, and made volumes 5% too small, on average. Its competing phases and elements may have used any of our builds. Put on one zero, their energies agreed within 0.13 meV per atom in nine of ten, but about one magnetic run in fifty ended in another state."}, "notes": ["The hull is built from a list of measured and predicted phases of these elements, in the same method. Most of those were relaxed by a learned potential and then loosely by DFT, which in a few left the potential's cell as it was.", "In our tests the cohesive energies of 22 transition metals missed by 0.4 eV per atom on average, and a compound carries its elements' errors in proportion.", "The formation energy leaves out zero-point energy, which matters with so much hydrogen.", "The cohesive energy is relative to free atoms, and not to free molecules.", "An organic compound can lie far above the hull and still keep, since its bonds change only over high barriers.", "The groups are judged by their atoms' distances, and leave out bonds to metals.", "A label such as C1 counts that element's sites, in the structure's order.", "Our list of phases has no other structure of this formula, so none was compared.", "In a crystal of molecules, the gap in r²SCAN+rVV10 was typically 35 to 45% narrower than by G₀W₀ in our tests."], "structure": {"cell": {"a": 7.375, "b": 9.183, "c": 10.287, "alpha": 107.33, "beta": 98.28, "gamma": 101.74}, "sites": [["Li", "2i", 0.0702, 0.1074, 0.4654], ["Fe", "2i", 0.2583, 0.3096, 0.7309], ["C", "2i", 0.0001, 0.1361, 0.6598], ["C", "2i", 0.0266, 0.7075, 0.2903], ["C", "2i", 0.0742, 0.3751, 0.8513], ["C", "2i", 0.0867, 0.6909, 0.6873], ["C", "2i", 0.1055, 0.1537, 0.2041], ["C", "2i", 0.1241, 0.1259, 0.778], ["C", "2i", 0.1662, 0.2694, 0.895], ["C", "2i", 0.1977, 0.9824, 0.7729], ["C", "2i", 0.3574, 0.966, 0.6922], ["C", "2i", 0.3789, 0.8564, 0.1008], ["C", "2i", 0.385, 0.4081, 0.6014], ["C", "2i", 0.41, 0.253, 0.5824], ["C", "2i", 0.4613, 0.5942, 0.1872], ["C", "2i", 0.4647, 0.8938, 0.255], ["C", "2i", 0.465, 0.5023, 0.7441], ["C", "2i", 0.4988, 0.7503, 0.2856], ["N", "2i", 0.033, 0.8396, 0.7068], ["H", "2i", 0.0422, 0.4057, 0.3471], ["H", "2i", 0.0448, 0.1567, 0.1009], ["H", "2i", 0.0818, 0.495, 0.9135], ["H", "2i", 0.1111, 0.6572, 0.3513], ["H", "2i", 0.1502, 0.0451, 0.1894], ["H", "2i", 0.1674, 0.6877, 0.7847], ["H", "2i", 0.1698, 0.6695, 0.6075], ["H", "2i", 0.2288, 0.2552, 0.2533], ["H", "2i", 0.2574, 0.2961, 0.9959], ["H", "2i", 0.2518, 0.9878, 0.8804], ["H", "2i", 0.2356, 0.7783, 0.0711], ["H", "2i", 0.298, 0.9422, 0.5814], ["H", "2i", 0.3208, 0.4475, 0.5214], ["H", "2i", 0.3709, 0.9652, 0.08], ["H", "2i", 0.3592, 0.9318, 0.3133], ["H", "2i", 0.3723, 0.1547, 0.4847], ["H", "2i", 0.405, 0.8624, 0.6985], ["H", "2i", 0.3976, 0.5581, 0.0775], ["H", "2i", 0.4646, 0.7997, 0.0335], ["H", "2i", 0.4659, 0.6244, 0.7923]], "relaxed_in": "r²SCAN+rVV10", "before_relaxation": {"source": "a measured one from the Crystallography Open Database", "space_group": "P-1", "cell": {"a": 7.567, "b": 9.285, "c": 10.491, "alpha": 106.95, "beta": 98.02, "gamma": 102.85}, "sites": [["Li", "2i", 0.0632, 0.1089, 0.4655], ["Fe", "2i", 0.2621, 0.3086, 0.7332], ["C", "2i", 0.0072, 0.1326, 0.6602], ["C", "2i", 0.0183, 0.7129, 0.2874], ["C", "2i", 0.0782, 0.3657, 0.8515], ["C", "2i", 0.0878, 0.6894, 0.6833], ["C", "2i", 0.0999, 0.1595, 0.2094], ["C", "2i", 0.1271, 0.1213, 0.7757], ["C", "2i", 0.167, 0.2606, 0.8922], ["C", "2i", 0.199, 0.9798, 0.7696], ["C", "2i", 0.3554, 0.9675, 0.6897], ["C", "2i", 0.3822, 0.8591, 0.1073], ["C", "2i", 0.3913, 0.4113, 0.6083], ["C", "2i", 0.4133, 0.2575, 0.5877], ["C", "2i", 0.4605, 0.5947, 0.1861], ["C", "2i", 0.4682, 0.8926, 0.2574], ["C", "2i", 0.4698, 0.5023, 0.7477], ["C", "2i", 0.4995, 0.7482, 0.284], ["N", "2i", 0.0363, 0.837, 0.7034], ["H", "2i", 0.025, 0.3986, 0.3466], ["H", "2i", 0.0432, 0.1615, 0.1203], ["H", "2i", 0.0825, 0.4683, 0.9065], ["H", "2i", 0.0904, 0.6691, 0.3391], ["H", "2i", 0.1394, 0.0637, 0.197], ["H", "2i", 0.1605, 0.6924, 0.7694], ["H", "2i", 0.1621, 0.6762, 0.6135], ["H", "2i", 0.208, 0.2511, 0.2528], ["H", "2i", 0.2391, 0.2795, 0.9801], ["H", "2i", 0.247, 0.9847, 0.865], ["H", "2i", 0.2585, 0.7847, 0.0825], ["H", "2i", 0.3038, 0.9535, 0.5934], ["H", "2i", 0.3345, 0.4463, 0.5409], ["H", "2i", 0.3716, 0.957, 0.0934], ["H", "2i", 0.3751, 0.9243, 0.3105], ["H", "2i", 0.3764, 0.1734, 0.5033], ["H", "2i", 0.3922, 0.8718, 0.6905], ["H", "2i", 0.3988, 0.5627, 0.093], ["H", "2i", 0.4614, 0.8142, 0.05], ["H", "2i", 0.475, 0.6091, 0.7897]]}}, "values": {"formation_energy_eV_per_atom": -0.043, "energy_above_hull_meV_per_atom": 172, "cohesive_energy_eV_per_atom": 4.69, "band_gap_eV": 3.04, "gap_is_direct": true, "least_direct_gap_eV": 3.04, "density_g_per_cm3": 1.51, "volume_Å3_per_atom": 8.15, "magnetic_order": "none", "covalent_groups_of_non_metals_per_formula_unit": {"C16H20N": 1}, "dimensions_of_bonding": 0, "is_polar": false, "nearest_neighbours_Å": {"C–H": 1.08, "C–C": 1.43, "C–N": 1.46, "Fe–C": 1.99, "Li–N": 2.06}, "neighbours": {"Li": "1 N at 2.06 Å and 3 C (1 at 2.09, 1 at 2.13 and 1 at 2.51 Å) [LiNC₃, with angles of 90 to 134°; 2 more C at 2.71 to 2.73 Å]", "Fe": "10 C at 1.99 to 2.09 Å", "C1": "2 C at 1.44 and 1.45 Å (104° apart), 1 Fe at 2.09 Å and 2 Li at 2.09 and 2.13 Å", "C2, C3, C7, C11, C13 and C15": "1 H at 1.08 Å, 2 C at 1.43 to 1.44 Å (C–C–C 107 to 111°) and 1 Fe at 2.01 to 2.05 Å", "C4 and C5": "3 H at 1.09 to 1.10 Å and 1 N at 1.46 to 1.47 Å", "C6 and C16": "3 C at 1.43 to 1.51 Å and 1 Fe at 1.99 to 2.00 Å", "C8": "1 H at 1.10 Å, 1 N at 1.50 Å and 2 C at 1.51 and 1.54 Å", "C9": "2 H at 1.10 Å (107° apart) and 2 C at 1.54 Å (C–C–C 116°)", "C10": "3 H at 1.09 Å and 1 C at 1.53 Å", "C12": "1 H at 1.09 Å, 2 C at 1.43 and 1.44 Å (C–C–C 109°), 1 Fe at 2.03 Å and 1 Li at 2.51 Å", "C14": "1 H at 1.10 Å and 3 C (1 at 1.50, 1 at 1.53 and 1 at 1.54 Å)", "N": "3 C (1 at 1.46, 1 at 1.47 and 1 at 1.50 Å) and 1 Li at 2.06 Å", "H1, H2, H3, H4, H5, H6, H7, H8, H9, H10, H11, H12, H13, H14, H15, H16, H17, H18, H19 and H20": "1 C at 1.08 to 1.10 Å"}, "shortest_distances_of_other_pairs_Å": {"Li–Li": 2.38, "Li–Fe": 2.77}, "lowest_mixture_of_other_formulas": [{"formula": "CH4", "space_group": "I-43m", "share_of_atoms": 0.641, "formation_energy_eV_per_atom": -0.258, "structure_is_from": "the Materials Project"}, {"formula": "C", "share_of_atoms": 0.269}, {"formula": "Li2CN2", "space_group": "I4/mmm", "share_of_atoms": 0.064, "formation_energy_eV_per_atom": -0.778, "structure_is_from": "the Materials Project"}, {"formula": "Fe", "share_of_atoms": 0.026}], "energy_above_that_mixture_meV_per_atom": 172}, "measured": ["Measured at 198 K: a = 7.567 Å, b = 9.285 Å, c = 10.491 Å, α = 106.95°, β = 98.02° and γ = 102.85° (Chen et al., Organometallics, 2008; COD 4071488). The relaxed volume is 5.3% smaller. In the measured cell, the relaxed fractional coordinates put every atom but H within 0.10 Å of its measured place, and every H within 0.26 Å. A measured place of H is often rough, above all where it was found with X-rays, which hardly see H and put it too near the atom that it is bonded to."], "notes_on_the_results": {"notes": ["DFT reaches this structure both by itself and after a learned potential has taken the relaxation's first steps. No distortion of lower symmetry was looked for, except any that an order of spins or orbitals brings, so the crystal may be unstable against one.", "Its volume ends 5% smaller than in the measured structure from which it began. The calculation leaves out thermal and zero-point expansion.", "The strongest bonds, judged by their lengths, form separate Li₂Fe₂C₃₂N₂H₄₀ groups, and the shortest contact between those is H–H at 2.20 Å. Between atoms other than H it is C–C at 3.43 Å.", "The formation energy is relative to bcc Li, ferromagnetic bcc Fe, graphite, N₂ molecules and H₂ molecules.", "No moments survive from a start with parallel spins.", "The band gap is direct, at the zone-boundary point k = (0.5, −0.5, 0.5). The valence bands are as high at the zone-boundary point k = (0, 0, 0.5), to within 0.01 eV. Here k is in the reciprocal axes of the conventional cell."]}, "run_times": {"relaxation_and_ground_state": ["The learned potential PET-OMat, first guess at the structure, which DFT may not use (78 atoms): 33 s on 4 vCPUs (Intel Xeon).", "r²SCAN+rVV10 single point, 2 runs (78 atoms, 18 k-points, spin-polarised): 16 to 26 s each on 16 vCPUs (AMD EPYC).", "r²SCAN+rVV10 relaxation, 4 runs (78 atoms): from 9 s (18 k-points, 2 steps) to 39 s (18 k-points, 13 steps) on 16 vCPUs, summing to 1.8 min.", "r²SCAN+rVV10 single point with band energies, 3 runs (78 atoms, 18 k-points): from 9 s (bands at 15 k-points) to 50 s (bands at 77 k-points) on 16 vCPUs, summing to 1.7 min.", "Together these used 70 vCPU-minutes."]}}